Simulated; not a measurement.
{"formula": "RbAg2Hg2F7", "space_group": "Immm", "property": "Bader charges", "method": {"name": "r²SCAN, with Bader's analysis of the density", "program": "our DFT code", "known_error": "In our tests on over 100 crystals, our DFT code's and VASP's mean charges of an element differed by 0.01 e in the median, and by about 0.3 e at most, in perchlorates, where our DFT code's match a calculation with all the electrons."}, "notes": ["A Bader charge is not an oxidation state: in a salt it's usually smaller, and in an alloy it also counts how the atoms share the space.", "Our own script averages the atoms' charges, and gives any maximum of the density on a bond between two like atoms of a non-metal or metalloid to those atoms.", "The values leave out spin–orbit coupling.", "The remaining notes are on the crystal's structure and ground state.", "r²SCAN puts Cu's and Ag's filled d levels too high, so such a compound's gap is typically 1 to 2 eV too narrow, and can close."], "structure": {"cell": {"a": 4.469, "b": 4.785, "c": 19.537}, "sites": [["Rb", "2a", 0, 0, 0], ["Ag", "4j", 0.5, 0, 0.2257], ["Hg", "4i", 0, 0, 0.3853], ["F", "2c", 0.5, 0.5, 0], ["F", "4i", 0, 0, 0.2652], ["F", "4j", 0.5, 0, 0.1017], ["F", "4j", 0.5, 0, 0.3793]], "relaxed_in": "r²SCAN", "starting_structure": "a calculated one from the Alexandria database"}, "values": {"mean_charges_e": {"Rb": 0.92, "Ag": 0.77, "Hg": 1.31, "F": -0.72}, "mean_basin_volumes_Å3": {"Rb": 27.3, "Ag": 19.4, "Hg": 17.7, "F": 15.1}}, "ground_state": {"method": "r²SCAN", "program": "our DFT code", "energy_above_hull_meV_per_atom": 55, "magnetic_order": "none"}, "run_times": {"this_property": ["Our DFT code, r²SCAN single point with Bader charges (12 atoms, 240 k-points): 32 s on 4 vCPUs (Intel Xeon)."]}}